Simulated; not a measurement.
{"formula": "Sc2Zn3Ge", "space_group": "Fmmm", "property": "electric field gradients and quadrupole couplings", "method": {"name": "r²SCAN", "program": "dft", "known_error": "In our tests on 74 crystals, none a known magnet or with a U, 83 quadrupole couplings lay typically 10% from the measured ones, but small ones can be far off, and in four salts with nearly degenerate d orbitals Fe's Mössbauer splittings were mostly 1.6 to 3 times too large."}, "notes": ["The gradients are for atoms at rest. Vzz is the tensor's principal value of largest size. A coupling is the size of eQVzz/h, for the isotope's tabulated quadrupole moment Q (Stone, IAEA, INDC(NDS)-0833, 2021). A site's number counts its element's sites in the structure's order.", "The gradients are those of the magnetic state, whose order, uneven filling of the orbitals or slight distortion can give a site a gradient or an asymmetry that the structure's symmetry forbids. Where it makes a site's atoms differ, the largest is given. An NQR line leaves out the hyperfine field of that order, which would split it."], "caution": "Some of these results are doubtful; see the notes after them.", "values": {"sites": {"Sc1": {"Vzz_1e21_V_per_m2": -2.16, "asymmetry": 0.27, "Vzz_axis": "along a (towards a neighbouring Sc)", "isotope": "45Sc", "quadrupole_coupling_size_MHz": 11.5, "highest_NQR_line_MHz": 2.45}, "Sc2": {"Vzz_1e21_V_per_m2": -2.32, "asymmetry": 0.52, "Vzz_axis": "along a (towards a neighbouring Sc)", "isotope": "45Sc", "quadrupole_coupling_size_MHz": 12.3, "highest_NQR_line_MHz": 2.57}, "Zn1": {"Vzz_1e21_V_per_m2": 7.47, "asymmetry": 0.51, "isotope": "67Zn", "quadrupole_coupling_size_MHz": 22.0, "highest_NQR_line_MHz": 6.32}, "Zn2": {"Vzz_1e21_V_per_m2": 5.39, "asymmetry": 0.75, "isotope": "67Zn", "quadrupole_coupling_size_MHz": 15.9, "highest_NQR_line_MHz": 4.38}, "Ge": {"Vzz_1e21_V_per_m2": 2.96, "asymmetry": 0.08, "isotope": "73Ge", "quadrupole_coupling_size_MHz": 14.0, "highest_NQR_line_MHz": 2.33}}}, "structure": {"cell": {"a": 6.521, "b": 8.532, "c": 14.752}, "sites": [["Sc", "8f", 0.25, 0.25, 0.25], ["Sc", "8g", 0.2478, 0, 0], ["Zn", "8i", 0, 0, 0.165], ["Zn", "16m", 0, 0.2491, 0.0822], ["Ge", "8i", 0, 0, 0.3337]], "relaxed_in": "r²SCAN", "starting_structure": "a calculated one from the Alexandria database"}, "ground_state": {"method": "r²SCAN", "program": "dft", "energy_above_hull_meV_per_atom": 49, "magnetic_order": "ferromagnetic", "kind_of_order_is_decided_in_this_method": false}, "notes_on_the_results": {"notes": ["At Zn1, Zn2 and Ge, a coarser mesh of k-points may change the gradient by up to a quarter, or by 0.04 × 10²¹ V/m² where it is small.", "The remaining notes are on the crystal's structure and ground state.", "The magnetic order is undecided, since the lowest states are too close to rank with confidence. DFT often gives a metal weak moments that the real one lacks, so this one's may not be real."]}, "run_times": {"this_property": ["r²SCAN single point with electric field gradients, 2 runs (12 atoms, spin-polarised): 41 s (504 k-points) and 68 s (1,024 k-points) on 16 vCPUs (AMD EPYC)."]}}